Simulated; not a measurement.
{"formula": "La6Al2SiSe14", "space_group": "P3", "property": "spin–orbit splittings at the band edges", "method": {"name": "r²SCAN with spin–orbit coupling", "program": "dft", "known_error": "In our tests on 11 semiconductors with no atom heavier than tellurium, r²SCAN's split-off energies were typically 5% under the measured ones (in Carrier and Wei, arXiv:cond-mat/0403409), while its gaps are usually too narrow, and its spin splittings have had only one test against measurement (Sakano et al., arXiv:1205.3005)."}, "notes": ["The bands, and so the gap, were made self-consistent with spin–orbit coupling, with no atom moved.", "Coordinates of k are in the reciprocal axes of the conventional cell.", "The remaining notes are on the crystal's structure and ground state.", "The gap in r²SCAN+rVV10 is typically 20 to 30% too narrow, by our tests."], "structure": {"cell": {"a": 10.645, "c": 6.149}, "sites": [["La", "3d", 0.1064, 0.2995, 0], ["La", "3d", 0.4659, 0.4363, 0.5136], ["Al", "1a", 0, 0, 0.5901], ["Al", "1b", "1/3", "2/3", 0.7364], ["Si", "1c", "2/3", "1/3", 0.094], ["Se", "1a", 0, 0, 0.2113], ["Se", "1c", "2/3", "1/3", 0.7288], ["Se", "3d", 0.0982, 0.5758, 0.9699], ["Se", "3d", 0.1818, 0.4287, 0.5038], ["Se", "3d", 0.2383, 0.1473, 0.7328], ["Se", "3d", 0.4403, 0.189, 0.234]], "relaxed_in": "r²SCAN+rVV10", "starting_structure": "a guess, made by putting other elements into another crystal's structure, and relaxing or resizing it with learned potentials"}, "values": {"r²SCAN_gap_without_the_coupling_eV": 2.01, "r²SCAN_gap_with_the_coupling_eV": 1.9, "valence_top_at": "Γ", "conduction_bottom_at": "near k = (0.67, −0.33, 0.04)", "valence_split_off_energy_eV": 0.43, "valence_spin_splitting_meV": 0, "valence_spin_splitting_coefficient_α_eV_Å": 0.05, "conduction_spin_splitting_meV": 2}, "ground_state": {"method": "r²SCAN+rVV10", "program": "dft", "energy_above_hull_meV_per_atom": 0, "magnetic_order": "none"}, "notes_on_the_results": {"notes": ["Without the coupling, the valence edge at Γ has three levels within 134 meV. With it, the second pair of levels there lies 98 meV lower than the first, and the third 490 meV lower. That fits one threefold level which the crystal field has split, with a split-off energy of 428 meV, though the levels' orbitals weren't examined.", "Without the coupling, the conduction edge isn't a threefold level that lies clear of the other bands, so it gets no split-off energy.", "Spins at the valence edge: the band's two branches lie within 1 meV of each other. Near Γ they part by 2αk, with a linear coefficient α of 0.05 eV Å across [0 0 1] and under 0.05 along it. The spins mix Rashba's pattern with a radial one. Their component along any one axis makes up at most 43% of their squared length, with each direction of k weighted by its splitting squared. But the spin–orbit field that splits the branches keeps less to one axis than the spins do, since they follow it more fully along some axes than along others. The field's share, which is the largest α² over the sum of α² along α's three principal axes, is 38%, and counts as the overall share. Rashba's pattern makes up 67% of the spins' squared length, with the same weights.", "Spins at the conduction edge: the band's two branches lie 1.8 meV apart. The edge is a valley away from the k-points at which time reversal makes them meet, so it has no linear coefficient."]}, "run_times": {"this_property": ["r²SCAN single point (23 atoms, 18 k-points): 19 s on 4 vCPUs (AMD EPYC).", "r²SCAN single point (23 atoms, 72 k-points): 20 s on 16 vCPUs (AMD EPYC).", "r²SCAN single point with band energies, 3 runs (23 atoms, 18 k-points): from 16 s (bands at 21 k-points) to 40 s (bands at 46 k-points) on 16 vCPUs (AMD EPYC), summing to 82 s.", "r²SCAN+SOC single point with band energies (23 atoms, 18 k-points, with a search for the band edges over many further k-points): 3.2 min on 16 vCPUs (AMD EPYC).", "Together these used 79 vCPU-minutes."]}}